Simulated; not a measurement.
{"conductor": "RuAl (CsCl type)", "grain_boundary": "asymmetric 21.8° boundary (1 -5 3)/(1 -17 5) (Σ21)", "series": ["Asymmetric high-angle grain boundaries in RuAl (CsCl type)", "The asymmetric 21.8° boundary (1 -5 3)/(1 -17 5) (Σ21) in cubic conductors"], "method_of_the_energies": "Plane-wave PAW DFT in our DFT code, at 0 K, without vibrations or spin–orbit coupling. The periodic cell has 352 atoms, and two boundaries about 15 Å apart, which an inversion makes alike. r²SCAN relaxed its atoms (to 0.015 eV/Å, on a coarser mesh, and without the program's test for saddles) and its third vector. The energies are single points on a mesh of 16 k-points in the whole zone, in a single layer along the normal, with a Gaussian smearing of 0.15 eV extrapolated to none, and with the search for lower electronic states on. Those in PBEsol and RPBE are on r²SCAN's structures, scaled evenly to each method's own bulk volume. The plane waves fade out smoothly around 450 eV in r²SCAN, 450 eV in PBEsol and 450 eV in RPBE. The boundary's energy is the excess over the perfect crystal, on the same k-points in the plane, so that much of their error cancels.", "method_of_the_resistance": "Landauer transmission at zero bias between two semi-infinite perfect crystals, from plane-wave PAW DFT in our DFT code, in r²SCAN, PBEsol and LAK (the meta-GGA of Lebeda, Aschebrock and Kümmel), all on one structure. The junction's potential comes from a slab of 534 atoms, with about 15 Å or more of each crystal, k-points that span 38 Å or more, a Gaussian smearing of 0.1 eV and no search for lower electronic states. Each crystal's potential comes from a bulk run of its own. The plane waves fade out smoothly around 450 eV in r²SCAN, 360 eV in PBEsol and 570 eV in LAK. The conductance per area, G, is averaged over the electrons' energies at 300 K, with the atoms at rest, and is summed over 42 inequivalent k-points in r²SCAN, on a fixed mesh of 10×8. With G₁ and G₂ the perfect crystals' ballistic conductances, the specific resistance is 1/G − (1/G₁ + 1/G₂)/2, a formula that takes the arriving electrons' directions to be randomised. 1 fΩ m² is 10⁻¹⁵ Ω m². The junction is one boundary of the periodic cell, cut midway to the next on each side, and not relaxed again. The program's second, refined self-consistent run was left out.", "structure_found_by": "Learned potentials only proposed the structures. 4 independent searches, and one more from their best, made 8,000 trials on the learned NEP89 and PET-MAD-XS, many with annealing, that varied the grains' slide and the boundary's number of atoms, and exchanged unlike atoms, at the crystal's own composition. The learned PET-MAD ranked the best, and another learned potential annealed the lowest again. r²SCAN relaxed 14 candidates, and this is the lowest that ended soundly, as the relaxation's mesh ranked them. No larger repeat was tried, and the search kept the boundary to a layer about 10 Å thick.", "tests": "These tests began from our usual meshes, which have a single layer of k-points along the normal. We tested one randomly drawn high-angle boundary in each of nine conductors, in r²SCAN. Grains about 1.7 times as thick changed the energy by at most 3%. Outside MoSi2, they changed the resistance by 4% in Cu and by under 2% in the rest. In six, 18 Å of each crystal in place of 11, and a finer sum over k-points, each changed the resistance by under 1%. MoSi2's changed by 7% with a longer slab and by 2% with a finer sum. Searches twice as long, from other seeds, changed the energy by at most 1.9% for eight boundaries in elemental metals and eight in compounds, but two of their resistances by 5 and 9%. For one boundary each in CoAl, RhAl, IrAl, NiSi and NiSi2, 22 Å of each crystal in place of 15 changed the resistance by at most 0.4%, though a crystal's potential had strayed by up to 0.5 eV. On 15 ordered grain boundaries in 11 conductors, 25 Å of each crystal in the slab changed the resistance by at most 0.5%. As a second code, SIESTA with TBtrans repeated 21 of our smaller general boundaries and faults in PBEsol, on the same structures and by the same formula. Of those, 9 had guests, and all were drawn at random. Our DFT code's whole resistance differed from SIESTA's by a median 0.9%, and by at most 19%.", "lab_check": "We found no usable measurement of the resistance of a boundary or fault in such a compound. On elemental metals' clean boundaries this method missed its lab check, as in earlier studies, since real polycrystals resisted up to several times as much. These energies haven't been compared with measurements.", "geometry": {"chosen": "At random, from the boundaries with unlike planes on the two sides that fit a small periodic cell, are turned by over 15° and lie over 10° from a symmetric one, leaving out those near Σ3 to Σ11. It stands for a general boundary, but isn't a draw from a real film's.", "lower grain": {"plane": "(1 -5 3)", "along_x": "[-1 -2 -3]"}, "upper grain": {"plane": "(1 -17 5)", "along_x": "[-2 -1 -3]"}, "disorientation_deg": 21.8, "that_smallest_equivalent_rotation's_axis_from_the_boundary's_normal_deg": 47, "sigma": 21, "largest_strain_of_either_grain_in_the_plane_percent": 0.0, "r²SCAN_lattice_constants_A": [2.983, 2.983, 2.983]}, "doubts": ["Some of these results are doubtful; see the notes after them."], "energy_J_m2": {"r²SCAN": 1.72, "PBEsol": 1.7, "RPBE": 1.53}, "resistance": {"r²SCAN": {"specific_resistance_fOhm_m2": 1.39, "conductance_per_fOhm_m2": 0.4668, "perfect_crystal's_ballistic_conductance_per_fOhm_m2": {"lower grain": 1.35, "upper grain": 1.3}, "percent_of_channels_reflected": {"lower grain": 65.5, "upper grain": 64.0}, "percent_that_must_reflect_for_want_of_a_channel_at_the_same_wavevector_of_this_cell": {"lower grain": 5.0, "upper grain": 1.0}, "change_in_the_resistance_on_every_other_k_point_percent": -0.3}, "PBEsol": {"specific_resistance_fOhm_m2": 1.32, "conductance_per_fOhm_m2": 0.4825, "perfect_crystal's_ballistic_conductance_per_fOhm_m2": {"lower grain": 1.36, "upper grain": 1.3}, "percent_of_channels_reflected": {"lower grain": 64.4, "upper grain": 63.0}, "percent_that_must_reflect_for_want_of_a_channel_at_the_same_wavevector_of_this_cell": {"lower grain": 5.0, "upper grain": 1.0}, "change_in_the_resistance_on_every_other_k_point_percent": -0.2}, "LAK": {"specific_resistance_fOhm_m2": 1.48, "conductance_per_fOhm_m2": 0.4475, "perfect_crystal's_ballistic_conductance_per_fOhm_m2": {"lower grain": 1.35, "upper grain": 1.3}, "percent_of_channels_reflected": {"lower grain": 66.8, "upper grain": 65.5}, "percent_that_must_reflect_for_want_of_a_channel_at_the_same_wavevector_of_this_cell": {"lower grain": 5.0, "upper grain": 2.0}, "change_in_the_resistance_on_every_other_k_point_percent": -0.6}}, "its_range_across_methods_as_percent_of_their_mean": 11.3, "resistivity_that_one_such_boundary_across_a_line_every_10_nm_would_add_uOhm_cm": {"r²SCAN": 13.9, "PBEsol": 13.2, "LAK": 14.8}, "resistance_over_that_of_a_wall_that_scatters_every_electron_at_random": {"r²SCAN": 1.8, "PBEsol": 1.8, "LAK": 2.0}, "copper_by_the_same_methods": {"of": "the same boundary", "specific_resistance_fOhm_m2": {"r²SCAN": 0.137, "PBEsol": 0.137, "LAK": 0.141}, "this_one's_over_that": {"r²SCAN": 10, "PBEsol": 9.6, "LAK": 10}}, "another_form_of_this_boundary": {"about": "In r²SCAN, the highest form on which one of the searches ended, as the relaxation's mesh ranked them.", "energy_J_m2": 1.75, "specific_resistance_fOhm_m2": 1.22}, "the_boundary": {"about": "In r²SCAN, against the perfect crystal with as many atoms. An atom is disturbed if its dozen or so nearest neighbours lie, as a root mean square, over 0.26 Å from their places on either side, where one of the wrong element counts as missing.", "repeat's_area_A2": 157.9, "excess_volume_A3_per_A2": 0.34, "disturbed_atoms_per_nm2": 40.5, "thickness_of_their_layer_A": 6.9, "change_in_pairs_within_2.78_A_per_nm2": {"Al–Al": 8.9, "Al–Ru": -38.0, "Ru–Ru": 12.7}, "shortest_distances_A": {"Al–Al": {"here": 2.43, "in_the_bulk": 2.98}, "Al–Ru": {"here": 2.35, "in_the_bulk": 2.58}, "Ru–Ru": {"here": 2.44, "in_the_bulk": 2.98}}, "roomiest_hole's_distance_to_its_atoms_A": {"here": 2.26, "in_the_bulk": 1.67}}, "structure": {"repeat_in_the_plane_A": [[11.1615, 0.0, 0.0], [5.5807, 14.1498, 0.0]], "lower_crystal": {"fills_the_heights_below_A": -0.126, "vectors_A": [[-5.5807, -4.7166, 0.0], [5.5808, -4.7166, 0.0], [-0.7973, 2.83, 0.5042]], "atoms_A": [["Ru", 5.581, 9.433, 0.0], ["Al", 3.189, 10.377, -0.252]]}, "atoms_between_A": [["Ru", 5.585, 9.439, -0.01], ["Ru", 5.581, 0.0, 0.0], ["Ru", 11.157, 4.711, 0.01], ["Al", 2.369, 3.777, 0.24], ["Al", 7.975, 8.494, 0.258], ["Al", 13.554, 13.213, 0.261], ["Ru", 4.768, 2.834, 0.451], ["Ru", 15.939, 12.276, 0.529], ["Ru", 10.377, 7.563, 0.573], ["Al", 7.179, 1.884, 0.71], ["Al", 7.175, 11.326, 0.763], ["Al", 12.75, 6.598, 0.796], ["Ru", 3.979, 5.645, 0.945], ["Ru", 9.561, 0.934, 1.012], ["Ru", 9.574, 10.381, 1.084], ["Al", 6.396, 4.716, 1.164], ["Al", 0.791, -0.006, 1.261], ["Al", 11.953, 9.428, 1.377], ["Ru", 8.775, 3.776, 1.481], ["Ru", 8.753, 13.194, 1.539], ["Ru", 14.349, 8.488, 1.545], ["Al", 5.608, 7.535, 1.651], ["Al", 11.164, 2.82, 1.732], ["Al", 11.155, 12.234, 1.835], ["Ru", 8.001, 6.614, 1.979], ["Ru", 2.373, 1.871, 1.991], ["Ru", 13.546, 11.316, 2.061], ["Al", 4.779, 0.904, 2.23], ["Al", 4.774, 10.416, 2.262], ["Al", 10.372, 5.692, 2.29], ["Ru", 12.75, 14.13, 2.51], ["Ru", 7.203, 9.442, 2.511], ["Ru", 12.734, 4.718, 2.556], ["Al", 3.934, 3.796, 2.73], ["Al", 15.128, 13.2, 2.822], ["Al", 9.587, 8.498, 2.846], ["Ru", 6.337, 2.842, 2.917], ["Ru", 6.378, 12.257, 3.039], ["Ru", 11.98, 7.526, 3.185], ["Al", 3.16, 6.566, 3.239], ["Al", 8.723, 1.927, 3.251], ["Al", 8.758, 11.31, 3.363], ["Ru", 5.577, 5.664, 3.396], ["Ru", 11.129, 0.952, 3.517], ["Al", 7.974, 4.772, 3.692], ["Ru", 11.148, 10.331, 3.727], ["Al", 7.902, 14.1, 3.814], ["Al", 13.528, 9.44, 3.834], ["Ru", 4.817, 8.47, 3.889], ["Ru", 10.35, 3.801, 3.975], ["Ru", 10.311, 13.168, 4.072], ["Al", 7.216, 7.547, 4.168], ["Al", 1.502, 2.824, 4.274], ["Al", 12.757, 12.254, 4.34], ["Ru", 3.871, 1.861, 4.396], ["Ru", 15.14, 11.301, 4.637], ["Al", 6.321, 0.967, 4.654], ["Ru", 9.592, 6.7, 4.673], ["Al", 6.411, 10.335, 4.693], ["Al", 11.927, 5.628, 4.926], ["Al", 5.49, 3.839, 5.053], ["Ru", 8.726, 0.122, 5.069], ["Ru", 3.106, 4.745, 5.137], ["Al", 5.513, 13.193, 5.211], ["Ru", 8.765, 9.423, 5.287], ["Al", 4.81, 6.577, 5.447], ["Ru", 7.796, 2.976, 5.481], ["Al", 11.256, 8.446, 5.573], ["Al", 10.235, 1.992, 5.663], ["Ru", 7.851, 12.203, 5.817], ["Al", 10.349, 11.359, 5.942], ["Al", 4.069, 9.198, 5.991], ["Ru", 7.258, 5.796, 6.042], ["Al", 9.516, 4.648, 6.072], ["Al", 3.873, 0.002, 6.189], ["Ru", 1.372, 0.807, 6.212], ["Ru", 12.876, 10.377, 6.308], ["Ru", 13.565, 7.304, 6.403], ["Al", 2.954, 2.7, 6.492], ["Ru", 11.968, 13.328, 6.524], ["Ru", 6.538, 8.359, 6.534], ["Ru", 5.338, 1.996, 6.755], ["Ru", 11.848, 3.564, 6.833], ["Ru", 5.512, 10.991, 6.979], ["Al", 14.602, 12.833, 6.983], ["Ru", 8.987, 7.727, 7.213], ["Ru", 10.944, 6.137, 7.336], ["Al", 7.83, 1.44, 7.356], ["Ru", 7.925, 10.29, 7.651], ["Al", 6.259, 4.17, 7.662], ["Al", 4.603, 6.85, 7.909], ["Ru", 6.294, 13.102, 7.928], ["Ru", 10.368, 1.174, 8.007], ["Al", 14.148, 9.256, 8.169], ["Al", 2.236, 5.258, 8.22], ["Ru", 8.681, 3.951, 8.247], ["Al", 12.57, 11.775, 8.285], ["Al", 5.504, 0.251, 8.5], ["Ru", 6.984, 6.519, 8.52], ["Al", 11.917, 7.855, 8.659], ["Al", 4.08, 2.695, 8.73], ["Ru", 5.482, 9.076, 8.737], ["Al", 10.212, 10.187, 8.831], ["Al", 8.617, 12.672, 8.895], ["Ru", 15.038, 11.44, 8.971], ["Al", 1.528, 1.231, 9.041], ["Ru", 13.488, 13.93, 9.134], ["Al", 10.976, 3.607, 9.249], ["Ru", 6.394, 2.381, 9.416], ["Al", 9.39, 6.108, 9.475], ["Ru", 4.659, 4.929, 9.514], ["Ru", 3.028, 7.361, 9.637], ["Al", 7.84, 8.615, 9.673], ["Ru", 12.56, 9.931, 9.834], ["Al", 6.282, 11.183, 9.854], ["Ru", 10.951, 12.423, 9.953], ["Al", 15.826, 13.671, 10.024], ["Al", 8.756, 2.021, 10.099], ["Ru", 2.218, 3.379, 10.132], ["Ru", 3.817, 0.748, 10.184], ["Ru", 11.82, 5.823, 10.267], ["Al", 7.085, 4.608, 10.352], ["Ru", 10.206, 8.305, 10.51], ["Al", 5.449, 7.113, 10.579], ["Ru", 8.611, 10.825, 10.675], ["Al", 3.835, 9.575, 10.767], ["Ru", 7.05, 13.395, 10.807], ["Al", 13.404, 12.124, 10.937], ["Ru", 11.062, 1.737, 11.01], ["Al", 6.274, 0.442, 11.093], ["Ru", 9.437, 4.23, 11.208], ["Al", 4.648, 2.988, 11.274], ["Al", 3.007, 5.497, 11.386], ["Ru", 7.836, 6.768, 11.428], ["Al", 12.571, 7.977, 11.538], ["Ru", 6.233, 9.291, 11.604], ["Al", 10.959, 10.514, 11.719], ["Ru", 4.65, 11.799, 11.774], ["Al", 9.389, 12.998, 11.89], ["Ru", 8.654, 0.181, 11.962], ["Al", 2.222, 1.452, 12.012], ["Al", 11.804, 3.946, 12.132], ["Ru", 7.073, 2.669, 12.138], ["Al", 10.234, 6.423, 12.295], ["Ru", 5.446, 5.189, 12.307], ["Ru", 3.821, 7.689, 12.474], ["Al", 8.623, 8.966, 12.495], ["Ru", 13.381, 10.202, 12.639], ["Al", 7.044, 11.502, 12.656], ["Al", 16.629, 14.007, 12.815], ["Ru", 11.799, 12.714, 12.815], ["Ru", 4.634, 1.086, 12.973], ["Al", 9.467, 2.37, 12.997], ["Ru", 3.027, 3.615, 13.112], ["Al", 7.846, 4.877, 13.185], ["Ru", 12.591, 6.113, 13.283], ["Al", 6.229, 7.395, 13.37], ["Ru", 10.989, 8.622, 13.439], ["Al", 4.625, 9.91, 13.537], ["Ru", 9.4, 11.145, 13.623], ["Al", 14.202, 12.414, 13.708], ["Ru", 7.824, 13.691, 13.765], ["Al", 7.03, 0.766, 13.888], ["Ru", 11.817, 2.057, 13.93], ["Al", 5.429, 3.291, 14.052], ["Ru", 10.222, 4.563, 14.102], ["Al", 3.829, 5.803, 14.222], ["Ru", 8.625, 7.073, 14.27], ["Al", 13.378, 8.314, 14.387], ["Ru", 7.018, 9.596, 14.446], ["Al", 11.789, 10.817, 14.56], ["Ru", 5.436, 12.121, 14.608], ["Al", 10.212, 13.343, 14.727], ["Ru", 9.435, 0.476, 14.781], ["Al", 3.043, 1.734, 14.88], ["Ru", 7.84, 2.978, 14.954], ["Al", 12.609, 4.24, 15.048], ["Ru", 6.23, 5.499, 15.13]], "upper_crystal": {"fills_the_heights_above_A": 15.172, "vectors_A": [[-11.1615, 0.0, 0.0], [5.5808, -14.1498, 0.0], [-1.5945, 2.5155, 0.1681]], "atoms_A": [["Ru", 6.23, 5.499, 15.13], ["Al", 3.838, 5.813, 14.206]]}}, "notes_on_the_results": {"doubts": ["Fewer than two of the independent searches ended on a form that r²SCAN puts within 0.03 J/m² of this one, so a lower one may well exist.", "In r²SCAN another form, within 0.04 J/m² of this one, resists 12% less."]}, "run_times": ["r²SCAN relaxation of the bulk, in our DFT code (2 atoms): 8 s on 16 vCPUs (AMD EPYC).", "search for the boundary's low forms, on the learned potentials NEP89, PET-MAD-XS and PET-MAD, 5 runs: 8,755 to 8,820 s each on 32 vCPUs (AMD EPYC).", "anneals by molecular dynamics, and relaxations with a learned potential, and not DFT, 3 runs (348 to 356 atoms): 600 to 750 s each on one shared H100.", "r²SCAN relaxation of a form of the boundary, in our DFT code, 14 runs (348 to 382 atoms): 15 to 22 s each on one H100.", "r²SCAN single points of the grains' perfect crystals, in our DFT code, 2 runs (2 atoms): 7 to 13 s each on one H100.", "r²SCAN single point of the bicrystal, in our DFT code, 2 runs (352 to 356 atoms): 107 to 206 s each on one H100.", "PBEsol relaxation of the bulk, in our DFT code (2 atoms): 6 s on 16 vCPUs (AMD EPYC).", "PBEsol single point of the bicrystal, in our DFT code (352 atoms): 41 s on one H100.", "PBEsol single points of the grains' perfect crystals, in our DFT code (2 atoms): 18 s on one H100.", "RPBE relaxation of the bulk, in our DFT code (2 atoms): 6 s on 16 vCPUs (AMD EPYC).", "RPBE single point of the bicrystal, in our DFT code (352 atoms): 49 s on one H100.", "RPBE single points of the grains' perfect crystals, in our DFT code (2 atoms): 31 s on one H100.", "r²SCAN transmission in our DFT code, 2 runs (534 to 536 atoms): 834 to 857 s each on one H100.", "PBEsol transmission in our DFT code (534 atoms): 399 s on one H100.", "LAK transmission in our DFT code (534 atoms): 1,234 s on one H100."]}